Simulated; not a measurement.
{"formula": "NiS", "space_group": "P6_3/mmc", "property": "the elastic constants, and the bulk, shear and Young's moduli, in a hybrid", "method": {"name": "small strains in a hybrid, starting from the crystal as relaxed in B3LYP", "program": "dft", "run_in": "B3LYP", "as_run": ["The DFT code strained the relaxed crystal in B3LYP. Its stresses aren't corrected for its coarse k-mesh, since r²SCAN may not hold this insulator's state."], "in_general": "The crystal is strained slightly along each independent direction, in the hybrid that relaxed it and its own magnetic order. Each cell's atoms are relaxed on a coarse k-mesh, and r²SCAN's change of stress on a fine one corrects for that, except in a magnetic or correlated insulator, or where a strain nearly closes r²SCAN's gap. The moduli are Hill's means at 0 K. The DFT code relaxes the crystal and each strained cell's atoms, and gives the stresses. Our own scripts combine them and fit the constants."}, "caution": "Some of these results are doubtful; see the notes after them.", "values": {"bulk_modulus_in_GPa": 97, "shear_modulus_in_GPa": 44, "Young's_modulus_in_GPa": 116}, "structure": {"cell": {"a": 3.54, "c": 5.615}, "sites": [["Ni", "2a", 0, 0, 0], ["S", "2c", "1/3", "2/3", 0.25]], "relaxed_in": "B3LYP", "starting_structure": "a measured one from the Crystallography Open Database"}, "notes_on_the_results": {"notes": ["The DFT code strained the relaxed crystal in B3LYP. Its stresses aren't corrected for its coarse k-mesh, since r²SCAN may not hold this insulator's state.", "Elastic constants in GPa (atoms relaxed under strains of about 1%, x along a and y in the plane of a and b): C₁₁ = 169, C₁₂ = 67.8, C₁₃ = 57.2, C₃₃ = 167, C₄₄ = 34.6.", "A polycrystal, by Hill's mean: bulk modulus 96.5 GPa, shear modulus 44.5 GPa, Young's modulus 116 GPa, Poisson's ratio 0.30."]}, "run_times": {"this_calculation": ["B3LYP relaxation in a fixed cell for the elastic constants, 5 runs (4 atoms, 144 k-points, spin-polarised): from 10 s (1 step) to 26 s (2 steps) on 16 vCPUs, summing to 76 s."]}}